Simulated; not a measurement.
{"formula": "Fe(SeO4)Cl", "space_group": "P4/nmm", "property": "orbital make-up of the electronic states", "method": {"name": "r²SCAN+U (U = 2.5 eV on Fe), with Löwdin's projections of the states", "program": "our DFT code", "known_error": "In our tests on eleven compounds of Cr to Ni, VASP's U, which acts on other orbitals than our DFT code's, gave the d states 1 to 9 points more of the valence edge, in one made the lowest empty state another band's, and moved the d states' centre up by up to 0.4 eV and the anion's p down by up to 0.6 in the five where those were compared, while another choice of orbitals often changes a share by 10 to 60% of itself."}, "notes": ["Our DFT code projects the states on free atoms' orbitals, made orthogonal by Löwdin's method, and our own script averages over energy, so counts and shares are approximate.", "A shell's centre is the mean energy of the middle 80% of its filled states, over all its element's atoms, and its marks are the means around their 10% and 90% points. Its count includes its share of the bonds, so a formally empty shell has one too.", "What a shell has below the lowest energy that is counted, as in the 2s bands of N, O and F, is left out, so its count can be short.", "Energies are from the valence-band top, and states are counted down to −12 eV. A shell may have gaps between its marks, so its centre is a mean and needn't be a level. Weight in a distant band can pull a mark far out, and the centre too.", "The U lowers the filled states of the shell that it acts on and raises the empty ones, so these figures depend on its size.", "The shares of the highest filled and the lowest empty state are means over any states that are degenerate with them. Those within 0.3 eV can differ, since a flatter band nearby can outweigh that state.", "The rest of the states lies in shells that aren't named, such as most elements' outer s, or in no orbital, as between the atoms. Most metals' empty p shells aren't projected on, so their neighbours' counts and shares take in part of that weight.", "These states are calculated without spin–orbit coupling, which would split Se 4p.", "The remaining notes are on the crystal's structure and ground state.", "In our tests on oxides, the gap in r²SCAN with a U missed measured ones by 0.5 eV on average, and was about as often too wide as too narrow.", "r²SCAN+U can choose the wrong magnetic order, or give one to a crystal that really has none."], "values": {"filled_shells": {"Fe 3d": {"electrons_per_atom": 5.7, "centre_eV": -5.66, "lower_mark_eV": -7.1, "upper_mark_eV": -1.7}, "Se 4p": {"electrons_per_atom": 1.4, "centre_eV": -5.61, "lower_mark_eV": -7.1, "upper_mark_eV": -2.9}, "Cl 3p": {"electrons_per_atom": 5.6, "centre_eV": -1.08, "lower_mark_eV": -3.6, "upper_mark_eV": -0.2}, "O 2p": {"electrons_per_atom": 4.9, "centre_eV": -2.5, "lower_mark_eV": -6.8, "upper_mark_eV": -0.5}}, "shares_within_0.3_eV_of_the_valence_band_top_percent": {"O 2p": 51, "Cl 3p": 46, "Fe 3d": 2, "the rest": 1}, "shares_within_0.3_eV_of_the_conduction_band_bottom_percent": {"Fe 3d": 88, "Cl 3p": 4, "O 2p": 4, "Se 4p": 1, "the rest": 3}, "shares_of_the_highest_filled_state_percent": {"O 2p": 53, "Cl 3p": 44, "Fe 3d": 2, "the rest": 1}, "shares_of_the_lowest_empty_state_percent": {"Fe 3d": 85, "Cl 3p": 5, "O 2p": 4, "the rest": 5}}, "structure": {"origin_choice": 2, "cell": {"a": 6.566, "c": 4.826}, "sites": [["Fe", "2c", 0.25, 0.25, 0.1727], ["Se", "2a", 0.75, 0.25, 0], ["Cl", "2c", 0.25, 0.25, 0.6893], ["O", "8i", 0.25, 0.5518, 0.2076]], "relaxed_in": "r²SCAN+U (U = 2.5 eV on Fe)", "starting_structure": "a calculated one from the Open Quantum Materials Database"}, "ground_state": {"method": "r²SCAN+U", "program": "our DFT code", "energy_above_hull_meV_per_atom": 20, "magnetic_order": "antiferromagnetic"}, "run_times": {"this_property": ["Our DFT code, r²SCAN+U single point with density of states (28 atoms, 4×4×4 k-mesh, 9×9×9 k-mesh for the density of states, spin-polarised): 1.8 min on 16 vCPUs (Intel Xeon)."]}}